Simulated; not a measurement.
{"formula": "RbNa2LiF4", "space_group": "Cmcm", "property": "effective masses", "method": {"name": "r²SCAN without spin–orbit coupling or phonons, as the bare bands' conductivity masses, averaged over each edge's carriers at 300 K", "program": "The DFT code and BoltzTraP2 26.3.1", "known_error": "We have no test on bands as narrow as its holes', whose masses depend strongly on the functional, and whose real carriers often hop as small polarons, while in our tests the electrons' masses of 12 semiconductors were 8% off HSE06's."}, "notes": ["A carrier's mass is the harmonic mean over directions.", "The distance to the next band is the least at one k-point, among the states within 0.1 eV of the edge.", "The remaining notes are on the crystal's structure and ground state.", "The gap of a halide in r²SCAN is typically 25 to 35% too narrow, by our tests."], "structure": {"cell": {"a": 3.369, "b": 11.595, "c": 11.289}, "sites": [["Rb", "4c", 0, 0.1026, 0.25], ["Na", "8f", 0, 0.3674, 0.044], ["Li", "4c", 0, 0.8342, 0.25], ["F", "4a", 0, 0, 0], ["F", "4c", 0, 0.4089, 0.25], ["F", "8f", 0, 0.253, 0.6168]], "relaxed_in": "r²SCAN", "starting_structure": "a calculated one from the Alexandria database"}, "values": {"electron_mass_mₑ": 0.57, "electron_masses_by_direction_mₑ": {"along a": 0.55, "along c": 0.55, "along b": 0.6}, "electron_density_of_states_mass_mₑ": 0.57, "effective_density_of_conduction_states_at_300_K_per_cm3": 1.1e+19, "conduction_bottom_at": "Γ", "distance_to_the_next_conduction_band_eV": 1.09, "hole_mass_mₑ": 14, "hole_masses_by_direction_mₑ": {"along a": 6.7, "along c": 25, "along b": 48}, "hole_density_of_states_mass_mₑ": 21, "effective_density_of_valence_states_at_300_K_per_cm3": 2.4e+21, "valence_top_at": "Γ", "distance_to_the_next_valence_band_eV": 0.0}, "ground_state": {"method": "r²SCAN", "program": "dft", "energy_above_hull_meV_per_atom": 22, "magnetic_order": "none"}, "run_times": {"this_property": ["r²SCAN single point with band energies, 2 runs (16 atoms, 48 k-points): 5 s (bands at 4 k-points) and 17 s (bands at 54 k-points) on 4 vCPUs.", "r²SCAN single point with band energies, 4 runs (16 atoms, 48 k-points): from 4 s (bands at 177 k-points) to 15 s (bands at 180 k-points) on 16 vCPUs, summing to 36 s.", "BoltzTraP2, band interpolation and Boltzmann transport (16 atoms, 13 bands, 391 irreducible k-points): 21 s on 4 vCPUs (Intel Xeon).", "Together these used 12 vCPU-minutes."]}}